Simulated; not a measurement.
{"formula": "RuAsTe", "space_group": "P2_1", "property": "band gap", "method": {"name": "HSE06, without phonons or spin–orbit coupling, but for the values that name the coupling", "program": "dft", "known_error": "In our tests on 13 compounds of Ru, Rh or Os without moments, to which it gave under 2.3 eV, HSE06's gap was always wider than the measured one, by 0.35 eV on average."}, "notes": ["The change that spin–orbit coupling makes to the gap is from HSE06 made self-consistent with it.", "Coordinates of k are in the reciprocal axes of the conventional cell."], "caution": "The crystal's structure or ground state is in some doubt; see the notes after the results.", "structure": {"cell": {"a": 6.37, "b": 6.333, "c": 6.458, "beta": 113.32}, "sites": [["Ru", "2a", 0.2182, 0, 0.4665], ["Ru", "2a", 0.2312, 0.4988, 0.9495], ["As", "2a", 0.1501, 0.3526, 0.5772], ["As", "2a", 0.3534, 0.8596, 0.8699], ["Te", "2a", 0.1607, 0.1251, 0.0689], ["Te", "2a", 0.3476, 0.621, 0.3788]], "relaxed_in": "r²SCAN", "starting_structure": "a calculated one from the Alexandria database"}, "values": {"band_gap_eV": 1.5, "gap_type": "indirect", "valence_top_at": "zone-boundary point k = (0.5, 0, 0)", "conduction_bottom_at": "Γ", "least_direct_gap_eV": 1.62, "least_direct_gap_at": "zone-boundary point k = (0.5, 0, 0)", "band_gap_with_spin_orbit_eV": 1.48, "least_direct_gap_with_spin_orbit_eV": 1.6}, "ground_state": {"method": "r²SCAN", "program": "dft", "energy_above_hull_meV_per_atom": 82, "band_gap_eV": 0.98, "band_gap_with_spin_orbit_eV": 0.97, "magnetic_order": "none"}, "notes_on_the_results": {"notes": ["The remaining notes are on the crystal's structure and ground state.", "The crystal lies 82 meV per atom above another structure of this formula, one from the Materials Project in space group P2_1/c."]}, "run_times": {"this_property": ["HSE06 single point with band energies, 2 runs (12 atoms): 12 s (20 k-points, bands at 1 k-point) and 38 s (72 k-points, bands at 10 k-points) on 16 vCPUs (AMD EPYC).", "HSE06+SOC single point with band energies (12 atoms, 20 k-points, bands at 1 k-point): 2.2 min on 32 vCPUs (Intel Xeon).", "Together these used 83 vCPU-minutes."]}}